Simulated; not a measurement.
{"fragment": "CH3CH(CH3)NCCH3", "formula": "C5H10N", "face": "NiSi(010)", "about": "Part of a network of reactions for the thermal atomic layer deposition of NiSi on itself. The slab was cut from the crystal at rev-vdW-DF2's lattice (a = 5.156, b = 3.364, c = 5.600 Å), and is 6.7 Å thick, with its lowest 40% of atoms held and Ni and Si outermost. In rev-vdW-DF2 its surface energy is 16% above that of the lowest face that was tried, (111), at chemical potentials midway between those of the film's equilibria with its two neighbouring solids. In rev-vdW-DF2's tests of this slab with Cl, CO and an adatom, a finer k-mesh than the energies' moved an energy of adsorption by up to 0.01 eV (0.9%), a wider cell (where the site was the same) by 0.05 eV (3.9%), and more held layers by 0.03 eV (2.3%), where the percentages are of those energies' mean size. Large adsorbates in the wide cell also shift the top atoms sideways, by up to 0.5 Å, which those tests don't cover. ", "method": "Plane-wave PAW DFT. rev-vdW-DF2 made the structures and vibrations, from starts that learned potentials proposed, and r²SCAN+rVV10, optB88-vdW and RPBE are single points on those structures. optB88-vdW is close kin to rev-vdW-DF2, so their agreement shows little, and RPBE has no dispersion, so it binds large fragments too weakly. A star marks what is adsorbed. Each fragment is alone in its cell on a clean face, where a film that grows is crowded and rough. Energies are electronic, with no zero-point energy unless they say so. The slab is Ni40Si40, with its lowest 32 atoms held, in a cell of 1.16 nm² by 25 Å, with a dipole correction. Its k-mesh is 2×2 shifted for structures and 3×3 shifted for energies, which are extrapolated from a Gaussian smearing of 0.2 eV. Each energy had a search for lower electronic states. rev-vdW-DF2's also tested for a magnet, and the other methods have spin only where it found one. Free molecules and solids were relaxed in rev-vdW-DF2 too, in cells and meshes of their own, and each method has one cutoff for them and the slab. Atoms count as bonded within 1.22 times the sum of their covalent radii plus 0.1 Å, and hollows of different stacking aren't told apart. Wavenumbers are with the slab held still, so by the reduced mass the stretch of a bond to one of its atoms is too low, by up to about half where that atom is much the lighter.", "search": "The learned potential PET-MAD relaxed 112 starts, which were made by docking it at random sites. It then tried 96 changes to the lowest. Another learned potential relaxed 144 more starts. DFT relaxed 5 of the proposed structures.", "known_errors": ["Against 9 binding energies of H, O and small molecules on Ru, Rh and Ir, derived from measurements, the mean absolute error was 0.33 eV (29% of the mean size) in rev-vdW-DF2, 0.49 (43%) in r²SCAN+rVV10, 0.33 (29%) in optB88-vdW and 0.29 (25%) in RPBE. In rev-vdW-DF2, all of them were too strong. RPBE's error is mostly that of NH₃ and two alkanes, which it binds too weakly or not at all. In rev-vdW-DF2, 7 differences between them of over 0.2 eV (0.61 on average) were 25% off, and 100% had the right sign. So rev-vdW-DF2 missed our pass mark (0.2 eV and 25%, with differences under 50% off and 85% right in sign). Trends between faces are barely tested. No measured case had a halogen, a precursor or a large ligand, or was on Mo or a compound.", "A random 75 early fragments were searched again, about three times as hard and from another seed. In rev-vdW-DF2 that found a state over 0.1 eV lower (3% of a mean formation energy) in 6 of them, by at most 0.8 eV. The larger ones among them had had about 50 to 65 starts on PET-MAD, where later ones have 112."], "formation_energy_eV": {"reaction": "5 CH4(g) + NH3(g) → CH3CH(CH3)NCCH3* + 6.5 H2(g)", "rev-vdW-DF2": 2.76, "r²SCAN+rVV10": 3.07, "optB88-vdW": 2.65, "RPBE": 4.75, "range": "2.10 eV, 63% of their mean size (0.42 eV without RPBE)", "signs": "agree"}, "in_rev-vdW-DF2": {"bonded": "C to 1 Si; N to 1 Si", "bonds_to_the_slab_Å": {"C5–Si(s)": [1.9], "N6–Si(s)": [1.89]}, "own_bonds_Å": {"C1–C5": 1.5, "C5–N6": 1.33, "N6–C7": 1.5, "C7–C9": 1.52, "C7–C13": 1.53}, "bader_charge_e": -0.95, "bader_charges_e": {"C1": 0.01, "C5": -0.05, "N6": -1.37, "C7": 0.31, "C9": 0.01, "C13": 0.01}, "work_function_eV": {"clean": 5.01, "with_it": 3.9}, "largest_move_of_a_slab_atom_Å": 0.18, "structure_Å": "C1 0.00 0.00 2.88; H2 -0.92 -0.29 3.41; H3 0.62 0.58 3.58; H4 0.56 -0.91 2.62; C5 -0.30 0.79 1.63; N6 -1.02 1.90 1.66; C7 -1.60 2.40 2.94; H8 -0.92 2.04 3.74; C9 -1.60 3.93 2.99; H10 -2.31 4.36 2.26; H11 -1.92 4.26 3.99; H12 -0.60 4.34 2.78; C13 -2.99 1.82 3.18; H14 -3.34 2.11 4.19; H15 -3.71 2.22 2.44; H16 -3.01 0.73 3.10; Si(s) 0.48 0.25 -0.02; Si(s) -1.61 2.63 0.02"}, "run_times": ["a search for a fragment's poses with the learned potential PET-MAD (96 atoms): 1,210 s on 16 vCPUs (Intel Xeon).", "relaxations with a learned potential, and not DFT (96 atoms): 25 s on one shared H100.", "rev-vdW-DF2 relaxation of a slab, 6 runs (80 to 96 atoms): 40 to 469 s each on 16 vCPUs (AMD EPYC, Intel Xeon).", "rev-vdW-DF2 single point on a slab, with a search for lower electronic states, 3 runs (80 to 96 atoms): 38 to 545 s each on 16 vCPUs (AMD EPYC, Intel Xeon).", "r²SCAN+rVV10 single point on a slab, with a search for lower electronic states, 2 runs (80 to 96 atoms): 156 to 477 s each on 16 vCPUs (AMD EPYC, Intel Xeon).", "optB88-vdW single point on a slab, with a search for lower electronic states, 2 runs (80 to 96 atoms): 35 to 88 s each on 16 vCPUs (AMD EPYC).", "RPBE single point on a slab, with a search for lower electronic states, 2 runs (80 to 96 atoms): 28 to 81 s each on 16 vCPUs (AMD EPYC, Intel Xeon).", "rev-vdW-DF2 force constants of an adsorbate by finite differences in the DFT code, 3 runs (96 atoms): 471 to 1,052 s each on 16 vCPUs (AMD EPYC, Intel Xeon)."]}